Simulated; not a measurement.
{"formula": "CaRh2O6", "space_group": "P-31m", "property": "refractive index and optical absorption", "method": {"name": "r²SCAN by independent particles, moved to HSE06's gap, without excitons, local fields, phonons or spin–orbit coupling", "program": "dft", "known_error": "We have no test on magnets, and in our tests on 54 other crystals with direct gaps over 1.2 eV, it missed the refractive index measured below the gap by 3% on average."}, "notes": ["The onsets share the error of HSE06's gap. In our one test on a magnet of a 4d or 5d metal HSE06's gap was about 2 eV wider than the measured one, and in 44 magnetic insulators of 3d metals it missed by 0.7 eV on average.", "The remaining notes are on the crystal's structure and ground state.", "r²SCAN can choose the wrong magnetic order, or give one to a crystal that really has none."], "caution": "Some of these results are doubtful; see the notes after them.", "structure": {"cell": {"a": 5.138, "c": 4.976}, "sites": [["Ca", "1a", 0, 0, 0], ["Rh", "2d", "1/3", "2/3", 0.5], ["O", "6k", 0.3665, 0, 0.288]], "relaxed_in": "r²SCAN", "starting_structure": "a calculated one from the Alexandria database"}, "values": {"refractive_index_at_long_wavelengths": 3.59, "electronic_permittivity": 12.9, "refractive_index_at_589_nm": 2.24, "refractive_index_at_589_nm_by_polarisation": {"across c": 2.33, "along c": 2.14}, "birefringence_at_long_wavelengths": 1.814, "birefringence_at_589_nm": 1.607, "abbe_number": null, "onset_of_direct_absorption_at_1_per_μm_eV": 1.15, "onset_above_band_gap_eV": 0.01, "onset_of_direct_absorption_at_10_per_μm_eV": 1.19, "direct_absorption_at_589_nm_per_μm": 51, "efficiency_of_an_ideal_solar_cell_0.5_μm_thick_by_direct_absorption_percent": 33.0}, "ground_state": {"method": "r²SCAN", "program": "dft", "energy_above_hull_meV_per_atom": 68, "magnetic_order": "antiferromagnetic"}, "notes_on_the_results": {"notes": ["Every transition is moved up by 0.84 eV, which makes the least direct gap 1.15 eV, as in HSE06. That is also its band gap, to within 0.02 eV.", "The transition across r²SCAN's least direct gap is weak: its Kane energy 2|p|²/m is 0.19 eV, as a mean over polarisations (0.23 across c and 0.10 along c). No transition at that point up to 3.0 eV higher has a mean Kane energy of 1 eV. But absorption is strong just above that gap, so the transition across the least direct gap doesn't describe the edge.", "Some polarisation reaches 1 per μm at 1.15 eV, and at 1.29 eV all of them do, a spread of 0.14 eV.", "Up to 8 eV, the mean ε₂, smoothed by 0.1 eV, has peaks of 27 at 1.4 eV, 4.1 at 3.7 eV and 10 at 6.6 eV.", "Light of 589 nm lies above the direct gap, so the index there is the real part of a complex one, which we haven't tested and which can change fast with the wavelength. The mean index doesn't rise from 656 nm to 486, where it is 2.43 and 1.28, so it has no Abbe number.", "Sunlight (AM1.5G) offers 43.0 mA/cm² above the band gap of 1.14 eV, of which a film 500 nm thick on a mirror, with no reflection at its front, absorbs 42.4. With only the radiative loss of a perfect absorber with that gap, a film's efficiency would be 33.0%. That is as uncertain as the absorption near the edge.", "The shift exceeds the gap that it corrects, so the strength of the absorption near the edge is uncertain. Where that absorption is strong, the index is uncertain too, even at long wavelengths. In a magnet one shift for all transitions is crude, and those within an ion's own shell, which colour many such crystals, are missing. Its magnetic order, with its orbitals, has less symmetry than the given structure, and so adds to any difference between polarisations. Domains, or warmth, would average that part out.", "The order of its spins splits polarisations that the given structure makes alike, so the spread of the onsets is unsure, and the birefringence may owe something to that order.", "HSE06 can hold up moments and open a false gap in a compound of a 4d or 5d metal that is really a metal, as many ruthenates and molybdates are.", "The remaining notes are on the crystal's structure and ground state.", "In its magnetic order, a distortion strains the crystal by up to 1.2% and shifts atoms by up to 0.03 Å, which is averaged out in the structure that is given.", "Without a U, the gap in r²SCAN of a compound with moments on an open d shell can be several times too narrow.", "The ground state leaves out spin–orbit coupling, which is strong on Rh, and can change or remove the moments, and with them the order and any gap."]}, "run_times": {"this_property": ["HSE06 single point with band energies (18 atoms, 36 k-points, bands at 8 k-points, spin-polarised): 35 s on 16 vCPUs (AMD EPYC).", "r²SCAN single point with independent-particle optics (18 atoms, 160 k-points, 80-point k-mesh for the optics, 161 bands, k·p interpolation between the k-points, spin-polarised): 64 s on 16 vCPUs (AMD EPYC).", "r²SCAN single point with independent-particle optics (18 atoms, 160 k-points, 1 k-point for the optics, 51 empty bands, spin-polarised): 24 s on 16 vCPUs (AMD EPYC).", "Together these used 33 vCPU-minutes."]}}